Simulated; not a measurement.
{"formula": "SrCaCuGe2Si", "space_group": "Fmmm", "property": "orbital make-up of the electronic states", "method": {"name": "r²SCAN, with Löwdin's projections of the states", "program": "our DFT code", "known_error": "In our tests on 61 crystals, our DFT code and VASP agreed within 0.05 eV on a centre and 1 point on a share nine times in ten, but another choice of orbitals often changes a share by 10 to 60% of itself, and typically moves a centre by 0.1 eV, or by 0.3 for an early metal's d and 0.7 for a metal's p."}, "notes": ["Our DFT code projects the states on free atoms' orbitals, made orthogonal by Löwdin's method, and our own script averages over energy, so counts and shares are approximate.", "A shell's centre is the mean energy of the middle 80% of its filled states, over all its element's atoms, and its marks are the means around their 10% and 90% points. Its count includes its share of the bonds, so a formally empty shell has one too.", "Energies are from the Fermi level, and states are counted down to −12 eV, or −17 for Ge 4s, Ge 4p and Si 3p. A shell may have gaps between its marks, so its centre is a mean and needn't be a level. Weight in a distant band can pull a mark far out, and the centre too.", "Densities of states are of both spins, and are converged to about 5%, except beside narrow peaks and in dips. Those at the Fermi level are averaged over about 0.1 eV, so beside a steep edge they take in its tail.", "The rest of the states lies in shells that aren't named, such as most elements' outer s, or in no orbital, as between the atoms. Most metals' empty p shells aren't projected on, so their neighbours' counts and shares take in part of that weight.", "The empty d shells of Sr and Ca are projected on for the shares, and not for the counts.", "The d shells of Sr and Ca are wide enough to take in part of the neighbours' states, so their weight at the Fermi level can be too high."], "values": {"filled_shells": {"Cu 3d": {"electrons_per_atom": 9.8, "centre_eV": -3.43, "lower_mark_eV": -4.1, "upper_mark_eV": -2.5}, "Ge 4s": {"electrons_per_atom": 1.5, "centre_eV": -8.86, "lower_mark_eV": -10.9, "upper_mark_eV": -4.0}, "Ge 4p": {"electrons_per_atom": 3.5, "centre_eV": -2.75, "lower_mark_eV": -6.5, "upper_mark_eV": -0.8}, "Si 3p": {"electrons_per_atom": 3.4, "centre_eV": -2.89, "lower_mark_eV": -7.0, "upper_mark_eV": -0.7}}, "states_at_the_fermi_level_per_eV_per_atom": 0.16, "mean_states_per_eV_per_atom_in_ranges_from_the_fermi_level": {"−1.5 to 0 eV": 0.37, "−0.3 to 0 eV": 0.25, "0 to 0.3 eV": 0.13, "0 to 1.5 eV": 0.29}, "shares_at_the_fermi_level_percent": {"Ge 4p": 32, "Ca 3d": 19, "Si 3p": 18, "Sr 4d": 17, "Cu 3d": 5, "Ge 4s": 1, "the rest": 8}, "states_at_the_fermi_level_per_eV_per_atom_of_its_element": {"Sr 4d": 0.17, "Ca 3d": 0.19, "Cu 3d": 0.047, "Ge 4s": 0.005, "Ge 4p": 0.16, "Si 3p": 0.17}}, "structure": {"cell": {"a": 8.277, "b": 9.022, "c": 14.295}, "sites": [["Sr", "8h", 0, 0.2472, 0], ["Ca", "8f", 0.25, 0.25, 0.25], ["Cu", "8i", 0, 0, 0.3293], ["Ge", "16n", 0.2473, 0, 0.4121], ["Si", "8i", 0, 0, 0.1717]], "relaxed_in": "r²SCAN", "starting_structure": "a calculated one from the Open Quantum Materials Database"}, "ground_state": {"method": "r²SCAN", "program": "our DFT code", "energy_above_hull_meV_per_atom": 8, "magnetic_order": "none"}, "notes_on_the_results": {"notes": ["Within 1.5 eV of the Fermi level the density of states, per eV and atom and averaged over about 0.1 eV, is highest (0.52) at the lower end of that range. Within 1.5 eV of the Fermi level it is lowest (0.13) at +0.15 eV."]}, "run_times": {"this_property": ["Our DFT code, r²SCAN single point with density of states, 2 runs (12 atoms, 7×7×7 k-mesh, 12×12×12 k-mesh for the density of states): 41 to 46 s each on 16 vCPUs (AMD EPYC).", "Of these, the runs added for the analysis of the shells (methods run: r²SCAN) used 12 vCPU-minutes.", "Of these, the runs added for the analysis of the Fermi level (methods run: r²SCAN) used 11 vCPU-minutes.", "A calculation may also rest on runs that weren't added for it."]}}